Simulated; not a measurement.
{"formula": "YAsO4", "space_group": "I4_1/amd", "property": "point defect", "of": {"defect": "O vacancy"}, "method": {"name": "DD-RSH-CAM supercell at one k-point, with the atoms held where r²SCAN left them after a search in PBEsol, and corrected for its size", "program": "VASP 6.6.1, with our DFT code for the band gap and the permittivities, and pydefect 0.10.1 for the correction", "known_error": "Seven anion vacancies' levels were 0.2 eV from measured ones on average."}, "notes": ["Charges from +2 to 0 were calculated, in a supercell of 48 atoms whose images lie 9.5 Å apart. There, at one mean-value k-point, away from Γ, VASP relaxed six defect structures with PBEsol, and then, with r²SCAN, the best at each charge that the defect held. A relaxation stops, often at its first step in the second functional, once it is predicted to gain under 4 meV more in the first or 8 meV in the second, and that gain is counted. One that runs out of steps may have up to 50 meV left. The size correction (after Kumagai and Oba) uses a static permittivity of 8.9 to 10.2 by axis.", "Only the nearest neighbours are listed, so longer bonds may be left out.", "In our tests on nine oxides of Zn, Cd or main-group metals, DD-RSH-CAM's gap was always wider than the measured one, by 0.7 eV on average. So this gap may be too wide, and levels may lie nearer one edge or both than is given.", "The remaining notes are on the crystal's structure and ground state.", "The gap in r²SCAN is typically 20 to 30% too narrow, by our tests."], "caution": "Some of these results are doubtful; see the notes after them.", "values": {"host_band_gap_eV": 8.15, "stable_charges": [2, 0], "further_charges_may_be_stable": true, "transition_levels": [{"charges": "+2/0", "above_valence_band_eV": 3.36, "below_conduction_band_eV": 4.79}]}, "structure": {"origin_choice": 2, "cell": {"a": 7.067, "c": 6.297}, "sites": [["Y", "4a", 0, 0.75, 0.125], ["As", "4b", 0, 0.25, 0.375], ["O", "16h", 0, 0.0686, 0.2008]], "relaxed_in": "r²SCAN", "starting_structure": "a calculated one from the Materials Project"}, "ground_state": {"method": "r²SCAN", "program": "our DFT code", "energy_above_hull_meV_per_atom": 0, "magnetic_order": "none"}, "notes_on_the_results": {"notes": ["VASP then ran DD-RSH-CAM on three of the defect's structures and on the perfect cell, with the atoms held. Those are the states that were stable in r²SCAN or might become so, and the hybrid hasn't tested any other charge. The valence-band top is the perfect cell's highest level, moved by r²SCAN's step from its k-point to the true top, and the gap of 8.2 eV is DD-RSH-CAM's by our DFT code. DD-RSH-CAM's share of exact exchange falls from 100% at short range to 30% at long range, which is the inverse of the crystal's electronic permittivity, and is half way between at 0.3 Å.", "As the Fermi level rises through the gap, the defect's charge goes from +2 to 0. (+2/0) lies 3.36 eV above the valence-band top and 4.79 eV below the conduction-band bottom. It takes more than one electron at once (negative U), and there the charge +1 lies 0.13 eV higher. No negative state was found to be stable in the gap.", "Counting from the valence-band top, the study from r²SCAN's energies, in HSE06's gap of 6.1 eV, has (+2/+1) at 1.73 eV; (+1/0) at 1.81 eV. That puts (+2/+1) 4.39 eV and (+1/0) 4.30 eV below HSE06's conduction-band bottom.", "At a charge of +2, one As atom nearby moves 1.0 Å away from the site, and then has 4 O at 1.66 to 1.89 Å. At a charge of 0, its nearest As (at first 1.69 Å away) moves about 0.25 Å inwards.", "At a charge of +1, DD-RSH-CAM leaves a force of 2.1 eV/Å, net of any in the perfect cell, on an atom of a localised state that misses being stable by 0.13 eV, so that state might gain up to some tenths of an eV by relaxing.", "No run was made at a negative charge, since the search stops where PBEsol shows no level of the defect's own for more electrons, so such a state isn't ruled out."]}, "run_times": {"this_property": ["Our DFT code, r²SCAN DFPT permittivity and Born charges with their ground state (12 atoms, 4×4×4 k-mesh, further k-points of its own for the field's response): 17 s on 4 vCPUs (AMD EPYC).", "Our DFT code, RPA@r²SCAN dielectric matrix at one q-point with its ground state (12 atoms, 4 k-points, 656 empty bands, 150 eV screening cutoff): 18 s on 16 vCPUs (Intel Xeon).", "Our DFT code, DD-RSH-CAM single point (12 atoms, 32 k-points): 10 s on 16 vCPUs (AMD EPYC).", "Our DFT code, DD-RSH-CAM's screened stand-in single point with band energies (12 atoms, 32 k-points, bands at 2 k-points): 24 s on 16 vCPUs (Intel Xeon).", "Our DFT code, r²SCAN single point (12 atoms, 4×4×4 k-mesh): 3 s on 4 vCPUs (Intel Xeon 6975P-C).", "Our DFT code, HSE06 single point with band energies (12 atoms, 32 k-points, bands at 2 k-points): 23 s on 16 vCPUs (AMD EPYC).", "Our DFT code, r²SCAN single point with band energies (12 atoms, 5×5×5 k-mesh, bands at 4 k-points): 7 s on 4 vCPUs (AMD EPYC).", "Our DFT code, r²SCAN DFPT Γ-point phonons, permittivity and Born charges with their ground state (12 atoms, 4×4×4 k-mesh, further k-points of its own for the field's response): 17 s on 16 vCPUs (AMD EPYC).", "pydefect, finite-size charge corrections, 8 runs: 2 to 3 s each on 4 vCPUs (AMD EPYC), summing to 23 s.", "Its runs, timed or not, include those on the perfect crystal, and the semilocal search for the defect's structures."]}}